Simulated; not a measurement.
{"title": "A matched pair for the selective deposition of Ru: Ru(EtCp)₂, with aniline as the inhibitor, on Cu(111) and on SiOCH", "precursor": "Ru(EtCp)₂ [bis(ethylcyclopentadienyl)ruthenium]", "inhibitor": "aniline", "co-reactant": "H₂ [hydrogen]", "series": ["Selective deposition: Ru(EtCp)₂ [bis(ethylcyclopentadienyl)ruthenium], after aniline, on two surfaces. The first is each member in turn, and the second is methylated amorphous SiO₂ (a model of SiOCH), with 2.8 Si–CH₃ and 1.4 OH per nm²", "Selective deposition: each precursor, after aniline, on two surfaces. The first is bare Cu(111), and the second is methylated amorphous SiO₂ (a model of SiOCH), with 2.8 Si–CH₃ and 1.4 OH per nm²", "Selective deposition: Ru(EtCp)₂ [bis(ethylcyclopentadienyl)ruthenium], after each inhibitor, on two surfaces. The first is bare Cu(111), and the second is methylated amorphous SiO₂ (a model of SiOCH), with 2.8 Si–CH₃ and 1.4 OH per nm²"], "method": "Plane-wave PAW DFT, on periodic slabs. Learned potentials quenched any glass and proposed the poses and paths, and r²SCAN+rVV10 refined the lowest, so it gives the structures, bond lengths and charges. The other functionals' energies are single points on those structures, with hybrids only where the slab has a gap. A lower pose or path may exist, and only a few sorts of first reaction were searched. On a layer those were up to three sorts at what is left of the surface, and one attack on the inhibitor.", "known_errors": "Such calculations failed our test of whether they predict a measured selectivity. A kinetic rule, which we fixed beforehand, turned their energies into a call of growth on one surface, on the other, or with no selectivity. It was right for 22 of 50 published cases (44%), where always saying “no selectivity” is right for 25. Of the 25 selective cases it got 6 and had 3 backwards, and it called 9 of the other 25 selective. Where all the functionals agreed it was right for 19 of 38. On 24 further cases it got 11, as does that same guess. This tests the slabs, the energies and that rule together, and says nothing of any one energy's accuracy. The simpler comparisons of rates that are given here weren't tested themselves, and neither they nor the methods' agreement should be read as a forecast of whether or where a film grows. Each surface is one small, ideal patch, which is taken to stay as it is. A rate is that of the most reactive site that was found, however scarce, so a face with few such sites can seem as reactive as one with many. Steps, grain boundaries, dirt, later reactions, the precursor's decomposition in the gas and the growth of nuclei are left out, so a ratio of first steps' rates isn't a film's selectivity. This method's transition states missed our check against measurements: r²SCAN+rVV10 put 18 of 19, mostly of small molecules on silicon and metals, lower against the gas than experiments do, and was off by 0.38 eV on average (76% of their mean size, or 3.7 decades in a rate at 250 °C), and rev-vdW-DF2 by 0.30 eV (59%). A second check judged r²SCAN+rVV10's mean errors by pass marks that we fixed beforehand. Its measurements are mostly of small molecules, and its desorptions mostly of weakly bound ones, near 200 K. The 55 free-energy barriers to desorption from metals were 22% off, mostly too high, which passes, but is no better than guessing one value for all (rev-vdW-DF2 was 30% off, mostly too low, and misses). Without Au and Ag r²SCAN+rVV10's error is 32%, which would miss. The 31 on bare oxides and graphite were 18% off, which passes (rev-vdW-DF2 was 29% off, and misses). The 20 prefactors of desorption were 1.5 decades off, mostly too high, which only just passes, but is no better than guessing one value for all. The 16 free-energy barriers to a first reaction on metals were 26% off, mostly too low, which misses (rev-vdW-DF2 was 26% off, mostly too low, and misses). The 14 free-energy barriers to a layer's decomposition on metals were 51% off, mostly too high, which misses, and is no better than guessing one value for all (rev-vdW-DF2 was 50% off, and misses). The worst was four times too high, in a perfect layer that left its fragments no free site, and 3 more layers gave no value. The 10 chances that a precursor reacts at a collision were 4.2 decades off, too high in 8, which misses, and is no better than guessing one value for all (rev-vdW-DF2 was 4.0 decades off, too high in 8, and misses). About half of those references are our estimates from the dose that saturates a face, whereas the calculation is for its best site. The 12 chances that H₂ or CH₄ reacts at a collision with a metal were 1.6 decades off, too high in 12, which passes (rev-vdW-DF2 was 1.0 decades off, too high in 10, and passes). The 43 full layers' densities were 27% off, which misses. On metals the outcome was right for 42 of 43 molecules that react on heating, and 18 of 27 that leave whole, which misses. Another 5 of its slowest cases hadn't ended. No rate was checked for a precursor of Mo, Ru or Hf, on a native oxide, or for any precursor on a layer. The SiOCH slab may not be in its lowest form. ", "definitions": "Energies are electronic ones, in eV, with no zero-point term. A binding energy, a top and a reaction energy count from the surface and the molecule apart, and are negative where they lie lower. A reaction's top is its highest saddle, or what stands in for one, and its products may lie higher still. Its barrier is that top above the whole molecule's bound state, as it's given. No barrier was searched between that state and the gas or a path's start, so the desorption barrier is taken as the binding's size. A reaction's values are those of the site where its path was followed, and its product may lie lower at another. A table of the fastest reaction's rates takes each method's own fastest at each temperature. But on a layer each reaction's way in from the gas was followed too, and gives the top where it's the harder step. A layer's loss counts from the intact layer, with any co-reactant apart. It's that of one of the better-held molecules, so a weaker one may go sooner, and the last ones later. A method that has no value for it is given r²SCAN+rVV10's in the fates. Those and the uptakes are a freshly dosed layer's, before any co-reactant. A star marks what is bound to the surface, and ·H a molecule or ligand that has taken up a hydrogen.", "rates": {"about": "Rates are by transition-state theory, from each named method's energies on r²SCAN+rVV10's structures, with a value for each temperature. The spread is the range of the methods' logarithms. rev-vdW-DF2 and optB88-vdW are close kin, so their agreement shows little. Gases are ideal, with their translation, rigid rotation, symmetry number and spin. Calculated vibrations are r²SCAN+rVV10's harmonic ones, of the whole molecule and of the surface's light atoms that it engages. A small imaginary one counts as real, and any under 50 cm⁻¹ is raised to that. Estimated vibrations come from a rule of ours, which turns a gas's rigid motions into soft vibrations and is fitted to calculated ones, so their prefactors are only typical ones. On 919 calculated states, most of them outside that fit, it misses the free energy's thermal part by 12% on average (about 13-fold in a rate at 280 °C), and by far more with bulky ligands, so it's shifted to match a like calculated state where there is one. For a bulky precursor that is bonded or reacting on an insulator's layer, that shift instead comes from fits of ours to how tightly its structure is held, made on about 4,000 calculated states. With each face left out in turn, they miss those states' thermal part by 5% on average (about threefold in a rate at 250 °C). They're less sure in the most crowded states, and at a top that is no saddle. On a conductor's layer the same fits are used, and are less sure, since they were made on insulators. They're corrected there by half of their mean miss on the clean face, for that precursor or else for others. Every site is taken to cover 0.2 nm², to match the calculated one, to ignore its neighbours and to trap each molecule that strikes it while it's empty. Desorption follows from that by detailed balance. “At once” marks a constant over kT/h, about 10¹³ s⁻¹, where this theory fails and no spread is given. A reaction's rate is how fast an unreacted site is converted for good, if that were its only reaction. A product can fall back until its by-product leaves, or until a further step uses it up, which is assumed to take a second. Only the time that a site spends unreacted is counted, so a rate can exceed that step's. A layer's group that leaves as a molecule counts as lost only once it's in the gas. An H atom that splits off an arriving molecule on a metal is assumed not to return. The rate includes the wait for a molecule, so it can't exceed the collisions, and methods that all reach that limit may still differ on the barrier. Tunnelling, other conformers and a weakly bound molecule's free gliding are left out, so the spread isn't the whole error. These are single steps on an ideal face, and not rates of growth.", "celsius": [150, 250, 350], "pressures_Pa": {"precursor": 10, "inhibitor": 100, "co-reactant": 100}}, "surfaces": {"Cu(111)": {"is": "bare Cu(111)", "work_function_eV": {"r²SCAN+rVV10": 4.93}}, "SiOCH": {"is": "methylated amorphous SiO₂ (a model of SiOCH), with 2.8 Si–CH₃ and 1.4 OH per nm²", "note": "This is one patch of 1.5 nm² of one glass, whose sites differ from each other and from other patches'. It has strained small rings, and hollows about 5 Å deep. Its methyls are all on top, where a real low-k film also has them inside, and often pores.", "slab's_band_edges_from_the_vacuum_eV": {"r²SCAN+rVV10": {"highest_filled": -7.73, "lowest_empty": -1.43}, "HSE06-D3(BJ)": {"highest_filled": -8.57, "lowest_empty": -1.24}}}}, "precursor_on_the_clean_surfaces": {"Cu(111)": {"cell": "0.88 nm², 64 atoms before the gas, 4×4 k-points and 510 eV", "whole_molecule": {"held_by": "no bond or hydrogen bond, going by distances", "shortest_distances_Å": {"its H to the face's Cu": 2.29}, "bader_charge_of_the_bound_molecule_e": -0.06, "binding_energy_eV": {"r²SCAN+rVV10": -1.11, "rev-vdW-DF2": -0.88, "optB88-vdW": -1.16, "spread": "0.28 eV (25%)"}, "vibrations": "calculated", "desorption": {"log10_prefactor_per_second_at_250_C": 16.8, "log10_rate_constant_per_second": {"r²SCAN+rVV10": [4.1, 6.6, 8.2], "rev-vdW-DF2": [6.8, 8.8, 10.0], "optB88-vdW": [3.6, 6.1, 7.8], "spread": [3.2, 2.7, 2.2]}}}, "fastest_reaction_by_r²SCAN+rVV10_at_250_C": {"equation": "Ru(EtCp)₂ → C₁₄H₁₇Ru* + H*, by C–H scission", "doubts": ["Some of these results are doubtful; see the notes after them."], "sort": "scission of one of its C–H bonds", "lengths_at_its_top_Å": {"C–H, parting": 1.61}, "bader_charge_of_the_gas's_atoms_at_its_end_e": -0.65, "reaction_energy_eV": {"r²SCAN+rVV10": -1.02, "rev-vdW-DF2": -0.47, "optB88-vdW": -0.62, "spread": "0.55 eV (54%)"}, "vibrations": "calculated and estimated", "log10_prefactor_per_second_at_250_C": 12.4, "notes_on_the_results": {"doubts": ["By r²SCAN+rVV10 at 250 °C its H could return within a second, so its rate holds only if that H is carried off.", "On its path the molecule comes near its periodic image, so the values include that contact."]}}, "other_reactions": [{"equation": "Ru(EtCp)₂ → Ru(EtCp)* + EtCp*", "doubts": ["Its top is the highest structure on the lowest way through all that DFT's search calculated, and may be no true saddle.", "Some of these results are doubtful; see the notes after them."], "r²SCAN+rVV10": {"reaction_energy_eV": -0.8}, "notes_on_the_results": {"doubts": ["At 250 °C its product mostly falls back.", "On its path the molecule comes near its periodic image, so the values include that contact."]}}]}, "SiOCH": {"cell": "1.45 nm², 109 atoms before the gas, 1×1 k-points and 540 eV", "whole_molecule": {"held_by": "no bond or hydrogen bond, going by distances", "shortest_distances_Å": {"its C to the face's H": 2.1}, "bader_charge_of_the_bound_molecule_e": 0.03, "binding_energy_eV": {"r²SCAN+rVV10": -0.84, "rev-vdW-DF2": -0.77, "optB88-vdW": -1.1, "HSE06-D3(BJ)": -0.97, "ωB97M-V": -0.9, "spread": "0.33 eV (39%)"}, "vibrations": "calculated", "desorption": {"log10_prefactor_per_second_at_250_C": 17.3, "log10_rate_constant_per_second": {"r²SCAN+rVV10": [8.6, 10.3, 11.4], "rev-vdW-DF2": [9.3, 10.9, 11.9], "optB88-vdW": [5.5, 7.8, 9.3], "HSE06-D3(BJ)": [7.0, 9.0, 10.3], "ωB97M-V": [7.8, 9.6, 10.8], "spread": [3.8, 3.1, 2.6]}}}, "fastest_reaction_by_r²SCAN+rVV10_at_250_C": {"equation": "O–H* + Ru(EtCp)₂ → O–Ru(EtCp)* + EtCpH", "doubts": ["Some of these results are doubtful; see the notes after them."], "sort": "exchange of its EtCp with the face's O–H", "lengths_at_its_top_Å": {"O–H, parting": 1.24, "H–C, forming": 1.35, "Ru–O, forming": 2.17}, "reaction_energy_with_the_by_product_in_the_gas_eV": {"r²SCAN+rVV10": 1.98, "rev-vdW-DF2": 1.89, "optB88-vdW": 1.57, "HSE06-D3(BJ)": 1.96, "ωB97M-V": 2.02, "spread": "0.45 eV (23%)"}, "desorption_barrier_of_the_by_product_eV": {"r²SCAN+rVV10": 1.73, "rev-vdW-DF2": 1.62, "optB88-vdW": 1.71, "HSE06-D3(BJ)": 1.57, "ωB97M-V": 1.57, "spread": "0.16 eV (9%)"}, "vibrations": "calculated", "log10_prefactor_per_second_at_250_C": 12.2, "notes_on_the_results": {"doubts": ["A stretch of its way has no located saddle, and a higher one may lie there."]}}}}, "inhibitor_on_the_clean_surfaces": {"Cu(111)": {"cell": "0.88 nm², 64 atoms before the gas, 4×4 k-points and 510 eV", "whole_molecule": {"held_by": "1 bond between its N and the face's Cu", "shortest_distances_Å": {"its N to the face's Cu": 2.21}, "bader_charge_of_the_bound_molecule_e": 0.06, "binding_energy_eV": {"r²SCAN+rVV10": -1.18, "rev-vdW-DF2": -0.86, "optB88-vdW": -0.96, "spread": "0.32 eV (27%)"}, "vibrations": "calculated", "desorption": {"log10_prefactor_per_second_at_250_C": 17.2, "log10_rate_constant_per_second": {"r²SCAN+rVV10": [4.3, 6.8, 8.4], "rev-vdW-DF2": [8.1, 9.8, 11.0], "optB88-vdW": [6.9, 8.9, 10.2], "spread": [3.8, 3.0, 2.6]}}}, "fastest_reaction_by_r²SCAN+rVV10_at_250_C": {"equation": "aniline → NHPh* + H*, by N–H scission", "doubts": ["Some of these results are doubtful; see the notes after them."], "sort": "scission of its N–H bond", "lengths_at_its_top_Å": {"N–H, parting": 1.62}, "bader_charge_of_the_gas's_atoms_at_its_end_e": -0.78, "vibrations": "calculated", "log10_prefactor_per_second_at_250_C": 12.5, "notes_on_the_results": {"doubts": ["By r²SCAN+rVV10 at 250 °C its H could return within a second, so its rate holds only if that H is carried off.", "Its reaction energy is that of a lower form of the product, to which no way was calculated."]}}, "other_reactions": [{"equation": "aniline → C₆H₆N* + H*, by C–H scission"}]}, "SiOCH": {"cell": "1.45 nm², 109 atoms before the gas, 1×1 k-points and 540 eV", "whole_molecule": {"held_by": "1 hydrogen bond between its N and the face's H and 1 hydrogen bond between its H and the face's O", "shortest_distances_Å": {"its N to the face's H": 1.87, "its H to the face's O": 2.24}, "bader_charge_of_the_bound_molecule_e": 0.06, "binding_energy_eV": {"r²SCAN+rVV10": -0.93, "rev-vdW-DF2": -0.91, "optB88-vdW": -1.13, "HSE06-D3(BJ)": -1.05, "ωB97M-V": -0.98, "spread": "0.22 eV (24%)"}, "vibrations": "calculated", "desorption": {"log10_prefactor_per_second_at_250_C": 17.6, "log10_rate_constant_per_second": {"r²SCAN+rVV10": [7.8, 9.7, 10.9], "rev-vdW-DF2": [8.1, 9.9, 11.1], "optB88-vdW": [5.4, 7.8, 9.3], "HSE06-D3(BJ)": [6.3, 8.5, 9.9], "ωB97M-V": [7.2, 9.2, 10.5], "spread": [2.7, 2.1, 1.8]}}}, "fastest_reaction_by_r²SCAN+rVV10_at_250_C": {"equation": "aniline → NHPh* + H*, by N–H scission, opening one of the face's Si–O bonds", "doubts": ["Some of these results are doubtful; see the notes after them."], "sort": "scission of its N–H bond", "lengths_at_its_top_Å": {"N–H, parting": 1.48, "O–Si, parting": 1.95, "H–O, forming": 1.08, "N–Si, forming": 1.84}, "bader_charge_of_the_gas's_atoms_at_its_end_e": -0.11, "vibrations": "calculated", "log10_prefactor_per_second_at_250_C": 12.2, "notes_on_the_results": {"doubts": ["By r²SCAN+rVV10 at 250 °C its product mostly falls back, so its rate rests on the assumed further step, and would be higher if that is quicker."]}}, "other_reactions": [{"equation": "OH* + aniline → NHPh* + H₂O", "r²SCAN+rVV10": {"reaction_energy_with_the_by_product_in_the_gas_eV": 0.24}}]}}, "inhibitor_layers": {"Cu(111)": {"form": "a layer of C₆H₆N from aniline, held by N–Cu bonds (aniline → C₆H₆N* + ½ H₂)", "height_Å": 6.4, "bonds_to_the_face": {"N–Cu": {"for_each_molecule": 2.0, "mean_Å": 2.04}}, "share_of_the_face_hidden_from_above": 1.0, "widest_opening_from_above_Å": 0.1, "widest_opening_with_one_missing_Å": 1.8, "energy_of_adding_the_first_eV": {"r²SCAN+rVV10": -0.46, "rev-vdW-DF2": -0.1, "optB88-vdW": -0.18, "spread": "0.36 eV (78%)"}, "notes_on_the_results": {"doubts": ["At 200 °C, with the inhibitor at 100 Pa and what it gives off at 0.1 Pa, this layer's free energy is about 1.2 eV a cell above that of the clean face, by r²SCAN+rVV10 and a lone molecule's thermal terms. So it would fill only with more of the inhibitor, or less of that gas."]}}, "SiOCH": {"form": "a layer of C₆H₆N and H from aniline, held by N–Si bonds, in which each molecule has opened one of the face's own bonds (aniline → C₆H₆N* + H*)", "doubts": ["Some of these results are doubtful; see the notes after them."], "height_Å": 5.3, "bonds_to_the_face": {"N–Si": {"for_each_molecule": 1.0, "mean_Å": 1.73}}, "hydrogen_bonds": {"the face's O–H to its N": {"for_each_molecule": 0.2, "mean_Å": 1.81}}, "share_of_the_face_hidden_from_above": 0.88, "widest_opening_from_above_Å": 2.2, "widest_opening_with_one_missing_Å": 3.1, "face's_protons_left_in_the_cell": {"O–H": 8}, "energy_of_adding_the_first_eV": {"r²SCAN+rVV10": -0.95, "rev-vdW-DF2": -0.88, "optB88-vdW": -1.04, "HSE06-D3(BJ)": -1.04, "ωB97M-V": -0.98, "spread": "0.16 eV (17%)"}, "notes_on_the_results": {"doubts": ["By r²SCAN+rVV10 this form wouldn't be taken up in 100 s at 100 Pa and then stay for a second, between 100 and 300 °C, so the layer may not form.", "Its first molecule's energy is -0.95 eV in r²SCAN+rVV10, where the separate calculation of its reactions on the clean face gave -0.54, at another site or in another pose or cell.", "The layer with a hole lies 0.5 eV above the best packing of as many molecules, and one of its face's atoms is 3.3 Å from its place on the clean face. So the hole may be more reactive than a site that was never filled."]}}}, "precursor_on_a_full_layer": {"Cu(111)": {"note": "These take the layer as given, though r²SCAN+rVV10 doesn't show it to stay at 350 °C.", "not_searched": ["The products of scission of one of its C–H bonds didn't keep their bonds as DFT relaxed them."], "whole_molecule": {"held_by": "no bond or hydrogen bond, going by distances", "shortest_distances_Å": {"its H to an inhibitor's H": 2.22}, "height_of_its_Ru_above_the_undisturbed_layer's_highest_heavy_atom_Å": 4.7, "bader_charge_of_the_bound_molecule_e": 0.0, "binding_energy_eV": {"r²SCAN+rVV10": -0.47, "rev-vdW-DF2": -0.42, "optB88-vdW": -0.63, "spread": "0.21 eV (45%)"}, "vibrations": "estimated", "desorption": {"log10_rate_constant_per_second": {"r²SCAN+rVV10": ["at once", "at once", "at once"], "rev-vdW-DF2": ["at once", "at once", "at once"], "optB88-vdW": [12.1, "at once", "at once"]}}}}, "SiOCH": "It wasn't calculated, since this layer isn't shown to stay at any of these temperatures, by any of the methods."}, "precursor_on_a_layer_with_one_molecule_missing": {"Cu(111)": {"note": "These take the layer as given, though r²SCAN+rVV10 doesn't show it to stay at 350 °C.", "whole_molecule": {"held_by": "no bond or hydrogen bond, going by distances", "shortest_distances_Å": {"its H to an inhibitor's C": 2.58}, "height_of_its_Ru_above_the_undisturbed_layer's_highest_heavy_atom_Å": 3.2, "bader_charge_of_the_bound_molecule_e": 0.01, "binding_energy_eV": {"r²SCAN+rVV10": -0.67, "rev-vdW-DF2": -0.62, "optB88-vdW": -0.9, "spread": "0.28 eV (42%)"}, "vibrations": "estimated", "desorption": {"log10_prefactor_per_second_at_250_C": 18.2, "log10_rate_constant_per_second": {"r²SCAN+rVV10": [11.5, 12.8, "at once"], "rev-vdW-DF2": [12.2, "at once", "at once"], "optB88-vdW": [8.9, 10.7, 11.9], "spread": [3.3, null, null]}}}, "fastest_reaction_by_r²SCAN+rVV10_at_250_C": {"equation": "Ru(EtCp)₂ → C₁₄H₁₇Ru* + H*, by C–H scission", "doubts": ["Some of these results are doubtful; see the notes after them."], "sort": "scission of one of its C–H bonds", "lengths_at_its_top_Å": {"C–H, parting": 1.86}, "reaction_energy_eV": {"r²SCAN+rVV10": 1.15, "rev-vdW-DF2": 1.53, "optB88-vdW": 1.24, "spread": "0.38 eV (33%)"}, "vibrations": "estimated", "log10_prefactor_per_second_at_250_C": 12.2, "notes_on_the_results": {"doubts": ["By r²SCAN+rVV10 at 250 °C its H could return within a second, so its rate holds only if that H is carried off."]}}}, "SiOCH": "It wasn't calculated, since this layer isn't shown to stay at any of these temperatures, by any of the methods."}, "comparison": {"about": "These are calculated steps on ideal slabs, and no forecast of whether or where a film grows, even where the methods agree. A rule that we built on such steps called 22 of 50 published cases of selective deposition rightly (44%), where always saying “no selectivity” gets 25. What follows comes from the same states as the rates above. The precursor's uptake is how often an empty site gains it for at least a second. Where the bound molecule stays that long, every collision is assumed to count, less any that a calculated saddle before that state turns back. Otherwise it's the collisions times the chance of its likeliest reaction that leaves its central atom there. It has a range where a product can fall back or carry that atom off, or where the whole molecule, if it ignored its neighbours, would fill most sites but leaves within a second, as the further step that uses that state up takes a second or no time. Where r²SCAN+rVV10 has a by-product leave within that second, its calculated exit is the further step, and gives no range. By our own criterion the inhibitor stays where a lone molecule takes the layer's form within 100 s at 100 Pa, and then can't return to the gas within a second. A form that loses an H to a metal, or an acidic one to a bare metallic nitride's N or a metal's adsorbed O (whose hop to the metal is assumed), stays instead unless it's over 0.2 eV uphill in free energy, with that H adsorbed or gone as H₂ at 0.1 Pa, and always where we lack the H's energy. The layer is then taken to be complete, unless heat removes one of its molecules, or takes one over the top of a scission on a metal (other than a β hydrogen's), within a second, which may only thin it, and the precursor then has no rate. Nor has it where a form that wouldn't last crosses such a top, or loses one of two fragments other than H, sooner than it returns to the gas. Otherwise, where no form stays the surface is taken to be clean, though a few molecules may still break there, and where only another form does, whose layer wasn't calculated, the precursor has no rate. A layer is full by our own cut-off on what a further molecule gains, and a missing molecule's site is as it was before the inhibitor came. Further bonds, cross-links and reactions of a molecule's leftover ligands are left out, and only a few sorts of loss were searched. A form that has given off a by-product is assumed not to return, though on a hydroxylated oxide it might, by taking a neighbouring OH's proton.", "the_inhibitor's_fate": {"Cu(111)": {"note": "These leave out its decomposition, which has no calculated rate.", "r²SCAN+rVV10": ["stays but may not fill its layer", "stays only if its by-product can't return", "doesn't stay"], "rev-vdW-DF2": ["doesn't stay", "doesn't stay", "doesn't stay"], "optB88-vdW": ["doesn't stay", "doesn't stay", "doesn't stay"]}, "SiOCH": {"r²SCAN+rVV10": ["doesn't stay by the paths that were found", "doesn't stay by the paths that were found", "doesn't stay"], "rev-vdW-DF2": ["doesn't stay by the paths that were found", "doesn't stay by the paths that were found", "doesn't stay"], "optB88-vdW": ["doesn't stay by the paths that were found", "doesn't stay by the paths that were found", "doesn't stay"], "HSE06-D3(BJ)": ["doesn't stay by the paths that were found", "doesn't stay by the paths that were found", "doesn't stay"], "ωB97M-V": ["doesn't stay by the paths that were found", "doesn't stay by the paths that were found", "doesn't stay"]}}, "log10_of_the_precursor's_uptake_on_Cu(111)_over_that_on_SiOCH": {"without the inhibitor": {"r²SCAN+rVV10": ["16.4 to 22.8", 15.8, 12.6], "rev-vdW-DF2": ["12.1 to 15.0", 11.2, 8.9], "optB88-vdW": ["9.4 to 18.1", 9.8, 7.6], "spread": [7.8, 6.0, 5.0]}}, "at_250_C": {"the inhibitor": "By r²SCAN+rVV10, on Cu(111) the inhibitor stays only if its by-product can't return, and on SiOCH it doesn't stay by the paths that were found. On Cu(111) the layer's form lasts only if the H that it loses is carried off. On Cu(111) the full layer's free energy is about 1.7 eV a cell above that of the clean face, with its by-product at 0.1 Pa, so it may not fill. On Cu(111) no rate is given for the layer's loss by heat or H₂. By rev-vdW-DF2 and optB88-vdW, on Cu(111) it doesn't stay.", "without the inhibitor": "By r²SCAN+rVV10, on Cu(111) the precursor is taken up by reacting (Ru(EtCp)₂ → C₁₄H₁₇Ru* + H*, by C–H scission), at about 10^1 s⁻¹. On Cu(111) that holds only if the H that it loses doesn't return. On SiOCH the precursor is taken up by reacting (O–H* + Ru(EtCp)₂ → O–Ru(EtCp)* + EtCpH), at under 10^-10 s⁻¹. On SiOCH part of that reaction's way has no calculated top, so the rate may be too high. Its calculated uptake is at least tenfold faster on Cu(111) by all 3 methods."}}, "run_times": {"about": "Measured hours of all the calculations that this pair draws on, most of which other records share. A card is a GPU.", "programs": ["dft", "dft", "PET-MAD-S 1.6.0", "dft-python", "simple-dftd3 1.7"], "r²SCAN+rVV10": {"core_hours": 1441.98, "card_hours": 0.04}, "rev-vdW-DF2": {"core_hours": 178.64}, "optB88-vdW": {"core_hours": 182.96}, "HSE06-D3(BJ)": {"core_hours": 0.24, "card_hours": 0.1}, "ωB97M-V": {"core_hours": 0.56, "card_hours": 0.22}, "searches, and other runs": {"core_hours": 610.19, "card_hours": 0.24}}}